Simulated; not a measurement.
{"formula": "Li2AgIrF8", "space_group": "Cmmm", "property": "magnetic ground state among collinear orders", "method": {"name": "r²SCAN", "program": "The DFT code, and the DFT code for spin–orbit coupling, in r²SCAN's locally collinear form", "known_error": "On insulators without a U in our tests, it told rightly whether a magnet has a net moment or is an antiferromagnet in 124 of 135, missed measured ordered moments by 0.4 μB on average, and gave an order to 9 of 22 that really have none. Its competing phases and elements may have used any of our builds. Put on one zero, their energies agreed within 0.13 meV per atom in nine of ten, but about one magnetic run in fifty ended in another state."}, "notes": ["The moments are spins alone, and a site's is that within a sphere whose radius is about 0.4 of its atom's shortest bond. That holds only a third to three quarters of a 4d or 5d ion's spin.", "A label such as F1 counts that element's sites, in the structure's order.", "The values with spin–orbit coupling rest on a further run, with no atom moved and the spins started along c. All the others leave it out.", "The magnetic orders were compared without spin–orbit coupling, which is strong on Ir, and can change which is lowest."], "caution": "Some of these results are doubtful; see the notes after them.", "values": {"magnetic_order": "antiferromagnetic", "kind_of_order_is_decided_in_this_method": true, "net_moment_μB_per_formula_unit": 0.0, "site_moments_μB": {"Ag": [0.48, -0.48], "Ir": [0.56, -0.56], "F1": [0.1, -0.1], "F2": [0.08, -0.08], "F3": [0.06, -0.06]}, "with_spin_orbit": {"sizes_of_spin_moments_μB": {"Ag": 0.49, "Ir": 0.28}}, "without_it_on_the_same_k_points": {"sizes_of_spin_moments_μB": {"Ag": 0.48, "Ir": 0.56}}, "list_of_orders": [{"order": "the ground state's order (spins opposed in none of the Ag–Ir pairs at 3.41 Å, half of the Ag–Ag pairs at 4.61 Å, all at 6.48 Å and all at 6.56 Å)", "energy_meV_per_magnetic_atom": -6.8}, {"order": "spins opposed in none of the Ag–Ir pairs at 3.41 Å, half of the Ag–Ag pairs at 4.61 Å, none at 6.48 Å and all at 6.56 Å", "energy_meV_per_magnetic_atom": -6.8}, {"order": "spins opposed in half of the Ag–Ir pairs at 3.41 Å, half of the Ag–Ag pairs at 4.61 Å, all at 6.48 Å and all at 6.56 Å", "energy_meV_per_magnetic_atom": -0.5}, {"order": "parallel spins", "energy_meV_per_magnetic_atom": 0}, {"order": "spins opposed in all of the Ag–Ir pairs at 3.41 Å, half of the Ag–Ag pairs at 4.61 Å, all at 6.48 Å and all at 6.56 Å", "energy_meV_per_magnetic_atom": 10.9}, {"order": "Ag opposed to Ir (spins opposed in all of the Ag–Ir pairs at 3.41 Å, none of the Ag–Ag pairs at 4.61 Å, none at 6.48 Å and none at 6.56 Å)", "energy_meV_per_magnetic_atom": 18.2}]}, "structure": {"cell": {"a": 6.483, "b": 6.563, "c": 6.818}, "sites": [["Li", "4k", 0, 0, 0.2238], ["Ag", "2b", 0.5, 0, 0], ["Ir", "2c", 0.5, 0, 0.5], ["F", "4i", 0, 0.1885, 0], ["F", "4j", 0, 0.2084, 0.5], ["F", "8o", 0.2995, 0, 0.2878]], "relaxed_in": "r²SCAN", "starting_structure": "a calculated one from the Alexandria database"}, "ground_state": {"method": "r²SCAN", "program": "The DFT code, and the DFT code for spin–orbit coupling, in r²SCAN's locally collinear form", "energy_above_hull_meV_per_atom": 26}, "notes_on_the_results": {"notes": ["By their coarse meshes of k-points, the list's energies can be several meV off.", "Spins are parallel out to 3.41 Å, and opposed in half of the Ag–Ag pairs at 4.61 Å and in half of the Ir–Ir pairs at 4.61 Å. The spins form alternating (110) layers, 4.6 Å apart.", "This is the lowest state found from 12 collinear starts. The list's distances and energies, per Ag or Ir atom, are from rougher runs with fewer k-points, on the structure relaxed from parallel spins. With the full k-points, and relaxed only where that promised a gain, this state lies 6.8 meV per Ag or Ir atom below parallel spins. Relaxing this order promised next to no gain, so its structure is the one to which the parallel start relaxed. The list leaves out further states, from −0.2 up. In the list, the states at 0 and +18.2 are metals.", "Without a U, the gap in r²SCAN of a compound with moments on an open d shell can be several times too narrow.", "The two runs' gaps are 0.49 eV with the coupling and 0.39 eV without it, and the gap that is given adds that change to the ground state's own.", "With spin–orbit coupling, Ir's spin density can point many ways within each atom, and r²SCAN has no unique form for that. The run with it takes the locally collinear form, which follows the spin's direction at each point. The gap and Ir's spin can depend strongly on that choice, and on the code. The projected form, which is the DFT code's default and takes only the spin along one axis, tends to give narrower gaps, and the multicollinear form wider ones. None is known to be the most accurate.", "The integral of the spin density's size, whatever its direction, is 2.03 μB per formula unit with the coupling and 2.08 without it."]}}